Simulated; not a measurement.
{"material": "I4₁/amd YSi₂(001) on Pm-3n Mo₃Ge(100)", "family": "joints between two conductors", "design": {"substrate": "Mo3Ge", "film": "YSi2", "fit": 1}, "method": "One abrupt interface between two stoichiometric slabs in vacuum, at 0 K, with the film strained to the substrate. Indices are on the axes of each space group's standard setting. Each crystal was relaxed beforehand in r²SCAN+rVV10 in VASP. The learned potential PET-MAD ranked its faces and endings, and with D3 chose the arrangement, and but for magnetic metals and some other magnets set the film's thinning and inner displacements and each slab's far face, which DFT holds as they are. r²SCAN+rVV10 in our DFT code (PAW, 480 eV, dipole correction) relaxed up to 6 Å on each side of the interface, and the same atoms of each slab alone, for up to three pairs of endings. The values are those of the pair with the highest work of separation less the cost of its two cuts, which is the potential's less what the bare slabs gain in DFT.", "check_against_measurements": {"summary": "The works were compared with published values for 30 pairs. The 6 pairs of solid elements, whose values rest on estimated surface energies, were 0.27 J/m² off (root mean square), but the 24 of a metal on a carbide, nitride or boride, mostly measured as liquid drops and then raised by 28% (the median by which the solid metals' calculated surface energies exceed their liquids' measured surface tensions), were 1.3 J/m² too high on average, and their differences hardly beat predicting none (1.15 against 1.26 J/m²). The work functions of 41 faces, nearly all of elements, were 0.31 eV off, and 0.11 eV too low on average. Works between other compounds, and the distance, are unchecked. About a fifth of the library was added after this comparison: most of its magnets, ordered alloys and semimetals, every crystal of over 24 atoms, and those with Pr, Nd or a noble gas.", "properties": {"work of separation": {"bar": "missed, with an error in a change of 1.18 J/m², against a bar of 0.45 and 1.44 for predicting no change", "least_change_taken_as_resolved": "1.45 J/m²"}, "contact potential": {"bar": "missed, with an error in a change of 0.41 eV, against a bar of 0.30 and 0.82 for predicting no change", "least_change_taken_as_resolved": "0.45 eV"}}}, "warnings": ["Nothing tests how far the two crystals would react in time, or whether this interface could be grown. Other faces, endings or oxygen contents can give very different values."], "caution": "Some of these results are doubtful; see the notes after them.", "substrate": {"formula": "Mo3Ge", "space_group": "Pm-3n", "lattice_lengths_A": [4.932, 4.932, 4.932], "face": "(100)", "cells_in_the_ending": 1, "outer_planes_before_relaxing": "Mo, Mo₂Ge at 1.2 Å, Mo at 2.5 Å", "on_the_relaxed_bare_face": "each element's outermost atom lies at a depth of 0.0 Å for Mo and 0.8 Å for Ge", "bare_work_function_eV": 4.1}, "film": {"formula": "YSi2", "space_group": "I4_1/amd", "lattice_lengths_A": [3.953, 3.953, 14.593], "face": "(001)", "cells_in_the_ending": 1, "outer_planes_before_relaxing": "Si, Y at 1.2 Å, Si at 2.4 Å", "on_the_relaxed_bare_face": "each element's outermost atom lies at a depth of 0.0 Å for Si and 1.1 Å for Y", "note": "The lattice lengths are the unstrained crystal's, and the bare levels the strained film's.", "bare_work_function_eV": 4.52}, "fit": "8 cells of YSi₂(001) on 5 of Mo₃Ge(100), with [110] along [012], in 121.6 Å² and 196 atoms; the film is strained by −1.4% and −1.4% in the plane and +2.0% along its normal", "values": {"work_of_separation_J_per_m2": 3.67, "shortest_distance_across_A": 2.44, "contact_potential_eV": 0.42}, "standard_errors": {}, "definitions": {"work_of_separation_J_per_m2": "The energy to part the interface into two relaxed slabs, with the film still strained.", "shortest_distance_across_A": "The shortest distance between an atom of the substrate and one of the film.", "contact_potential_eV": "The film's work function less the substrate's, on the bare faces that join."}, "search": ["the learned potential PET-MAD, with D3's dispersion, relaxed 32 placings of 2 pairs of endings, and has a work of separation of 3.69 J/m² for this one", "Mo₃Ge ends, before relaxing and in one cell of its face, in Mo, Mo₂Ge at 1.2 Å, Mo at 2.5 Å", "YSi₂ ends, before relaxing and in one cell of its face, in Si, Y at 1.2 Å, Si at 2.4 Å"], "other_endings": ["in the same DFT with Mo₃Ge ending in Mo₂Ge, Mo at 1.2 Å, Mo₂Ge at 2.5 Å, which ranks 1.01 J/m² behind: contact potential −0.14 eV and work of separation 2.66 J/m², with a bare work function of 4.66 eV for Mo₃Ge and Si–Mo nearest across (its joined cell's furthest atom, of Si, moved 1.81 Å; less sure, for a rearranged joined cell)"], "bonding": "shortest distance across 2.44 Å (Si–Mo, the film's atom first); contacts within 1.17 times their covalent radii and 0.7 Å of both atoms' shortest: Si–Mo 28.0 per nm² at 2.44–2.90 Å, Si–Ge 3.3 per nm² at 2.44–2.56 Å, Y–Mo 4.9 per nm² at 2.94–3.30 Å, Y–Ge 0.8 per nm² at 3.35 Å", "structure": {"cell_A": [[4.932, 9.864, 0.0], [-9.864, 4.932, 0.0], [0.0, 0.0, 40.32]], "symbols": "Mo Mo Ge Mo Mo Mo Ge Mo Mo Mo Ge Mo Mo Mo Ge Mo Mo Mo Ge Mo Mo Mo Ge Mo Mo Mo Ge Mo Mo Mo Ge Mo Mo Mo Ge Mo Mo Mo Ge Mo Mo Mo Ge Mo Mo Mo Ge Mo Mo Mo Ge Mo Mo Mo Ge Mo Mo Mo Ge Mo Mo Mo Ge Mo Mo Mo Ge Mo Mo Mo Ge Mo Mo Mo Ge Mo Mo Mo Ge Mo Mo Mo Ge Mo Mo Mo Ge Mo Mo Mo Ge Mo Mo Mo Ge Mo Mo Mo Ge Mo Si Y Si Si Y Si Si Y Si Si Y Si Si Y Si Si Y Si Si Y Si Si Y Si Si Y Si Si Y Si Si Y Si Si Y Si Si Y Si Si Y Si Si Y Si Si Y Si Si Y Si Si Y Si Si Y Si Si Y Si Si Y Si Si Y Si Si Y Si Si Y Si Si Y Si Si Y Si Si Y Si Si Y Si Si Y Si Si Y Si Si Y Si Si Y Si", "substrate_atoms": 100, "positions_from_the_learned_potential_A": [[-3.69, 4.93, 7.59], [-1.24, 4.93, 7.58], [-2.47, 7.4, 7.37], [-4.93, 7.4, 8.38], [-2.46, 6.17, 9.8], [-2.47, 8.63, 9.8], [-4.93, 4.93, 9.86], [-4.93, 7.4, 10.94], [-3.7, 4.93, 12.22], [-1.23, 4.93, 12.22], [-2.47, 7.4, 12.22], [-4.93, 7.4, 13.44], [-2.46, 6.18, 14.67], [-2.46, 8.64, 14.63], [-4.93, 4.94, 14.68], [-4.93, 7.39, 15.93], [-3.67, 4.97, 17.07], [-1.23, 4.97, 17.15], [-2.46, 7.53, 17.08], [-4.94, 7.32, 18.46], [-3.69, 9.86, 7.59], [-1.24, 9.86, 7.58], [-2.47, 12.33, 7.37], [-4.93, 12.33, 8.38], [-2.46, 11.1, 9.8], [-2.47, 13.56, 9.8], [-4.93, 9.86, 9.86], [-4.93, 12.33, 10.94], [-3.7, 9.86, 12.22], [-1.23, 9.86, 12.22], [-2.47, 12.33, 12.22], [-4.93, 12.32, 13.47], [-2.46, 11.11, 14.65], [-2.46, 13.55, 14.67], [-4.94, 9.86, 14.68], [-4.91, 12.31, 15.96], [-3.69, 9.91, 17.06], [-1.26, 9.94, 17.06], [-2.5, 12.34, 17.38], [-5.13, 12.14, 18.62], [-8.62, 4.93, 7.59], [-6.17, 4.93, 7.58], [-7.4, 7.4, 7.37], [0.0, 2.47, 8.38], [-7.4, 6.17, 9.8], [-7.4, 8.63, 9.8], [-9.86, 4.93, 9.86], [-0.0, 2.47, 10.94], [-8.63, 4.93, 12.22], [-6.16, 4.93, 12.22], [-7.4, 7.4, 12.22], [0.0, 2.47, 13.42], [-7.4, 6.15, 14.64], [-7.4, 8.62, 14.65], [-4.92, 14.78, 14.65], [0.02, 2.45, 15.87], [-8.62, 4.89, 17.07], [-6.18, 4.87, 17.11], [-7.37, 7.27, 17.08], [0.11, 2.51, 18.37], [1.24, 4.93, 7.59], [-6.17, 9.86, 7.58], [2.47, 7.4, 7.37], [0.0, 7.4, 8.38], [2.47, 6.17, 9.8], [2.47, 8.63, 9.8], [0.0, 4.93, 9.86], [-0.0, 7.4, 10.94], [1.23, 4.93, 12.22], [-6.16, 9.86, 12.22], [2.47, 7.4, 12.22], [0.0, 7.4, 13.44], [2.46, 6.16, 14.66], [2.46, 8.63, 14.62], [0.0, 4.94, 14.69], [0.0, 7.42, 15.93], [1.24, 4.91, 17.12], [-6.19, 9.85, 17.12], [2.47, 7.48, 17.05], [-0.05, 7.45, 18.44], [1.24, 9.86, 7.59], [3.69, 9.86, 7.58], [-2.47, 2.47, 7.37], [-4.93, 2.47, 8.38], [-2.46, 1.24, 9.8], [-2.47, 3.7, 9.8], [0.0, 9.86, 9.86], [-4.93, 2.47, 10.94], [1.23, 9.86, 12.22], [3.7, 9.86, 12.22], [-2.47, 2.47, 12.22], [-4.93, 2.47, 13.44], [-2.46, 1.24, 14.61], [-2.46, 3.71, 14.66], [0.01, 9.87, 14.67], [-4.95, 2.49, 15.93], [1.23, 9.87, 17.08], [3.66, 9.83, 17.0], [-2.43, 2.36, 17.0], [-4.66, 2.55, 18.44], [-1.76, 3.82, 32.95], [-0.52, 6.29, 31.83], [-1.75, 3.83, 30.65], [0.1, 4.44, 29.37], [-2.37, 5.68, 28.17], [0.1, 4.44, 27.04], [-0.52, 6.29, 25.74], [-1.73, 3.76, 24.58], [-0.54, 6.23, 23.42], [-2.35, 5.56, 22.07], [0.15, 4.66, 20.69], [-7.35, 8.59, 19.19], [0.71, 8.75, 32.95], [1.95, 11.22, 31.83], [0.71, 8.76, 30.65], [2.56, 9.37, 29.37], [0.1, 10.61, 28.17], [2.56, 9.38, 27.04], [1.94, 11.22, 25.74], [0.71, 8.75, 24.62], [2.09, 11.11, 23.36], [0.13, 10.51, 22.14], [2.32, 9.13, 20.56], [4.71, 9.9, 19.18], [4.41, 9.98, 32.95], [0.71, 2.59, 31.83], [4.41, 9.99, 30.65], [-8.53, 5.68, 29.37], [-1.14, 1.98, 28.17], [-8.53, 5.68, 27.04], [0.71, 2.59, 25.74], [4.45, 10.02, 24.7], [0.26, 2.36, 22.73], [-0.95, 1.85, 20.64], [-7.82, 5.97, 20.4], [-5.14, 4.83, 19.42], [-6.69, 6.29, 32.95], [-5.45, 8.75, 31.83], [-6.69, 6.29, 30.65], [-4.83, 6.91, 29.37], [-7.3, 8.14, 28.17], [-4.83, 6.91, 27.04], [-5.46, 8.76, 25.74], [-6.77, 6.27, 24.5], [-5.46, 8.79, 23.44], [-7.41, 8.19, 22.21], [-4.73, 7.02, 21.31], [-2.34, 6.29, 19.2], [1.94, 5.05, 32.95], [3.18, 7.52, 31.83], [1.94, 5.06, 30.65], [-6.07, 10.61, 29.37], [1.33, 6.91, 28.17], [-6.07, 10.61, 27.04], [3.17, 7.52, 25.74], [1.94, 5.07, 24.61], [3.29, 7.72, 23.34], [1.33, 6.95, 22.24], [-6.08, 10.7, 21.4], [-4.47, 9.66, 19.37], [-4.22, 11.22, 32.95], [-2.99, 13.69, 31.83], [-4.22, 11.22, 30.65], [-2.37, 11.84, 29.37], [-4.83, 13.07, 28.17], [-2.37, 11.84, 27.04], [-2.99, 13.69, 25.74], [-4.23, 11.28, 24.6], [-3.34, 13.66, 22.88], [-4.7, 13.28, 20.9], [-2.23, 11.73, 20.53], [-0.11, 9.98, 19.31], [-0.52, 12.45, 32.95], [-4.22, 5.06, 31.83], [-0.52, 12.46, 30.65], [-3.6, 3.21, 29.37], [-6.07, 4.44, 28.17], [-3.6, 3.21, 27.04], [-4.22, 5.06, 25.74], [-0.54, 12.45, 24.57], [-4.25, 5.05, 23.42], [-6.1, 4.39, 22.1], [-3.65, 3.07, 21.33], [-2.2, 3.55, 19.06], [-2.99, 7.52, 32.95], [-1.75, 9.99, 31.83], [-2.99, 7.53, 30.65], [-1.14, 8.14, 29.37], [-3.6, 9.38, 28.17], [-1.13, 8.14, 27.04], [-1.76, 9.99, 25.74], [-2.99, 7.53, 24.59], [-1.75, 10.03, 23.42], [-3.57, 9.53, 22.05], [-1.21, 8.09, 21.24], [2.21, 6.3, 19.15]], "relaxed_positions_A": [[-3.69, 4.93, 7.59], [-1.24, 4.93, 7.58], [-2.47, 7.4, 7.37], [-4.93, 7.4, 8.38], [-2.46, 6.17, 9.8], [-2.47, 8.63, 9.8], [-4.93, 4.93, 9.86], [-4.93, 7.4, 10.94], [-3.7, 4.93, 12.22], [-1.23, 4.93, 12.22], [-2.47, 7.4, 12.22], [-4.93, 7.4, 13.44], [-2.47, 6.18, 14.67], [-2.46, 8.63, 14.63], [-4.94, 4.92, 14.68], [-4.93, 7.39, 15.92], [-3.66, 4.96, 17.07], [-1.22, 4.97, 17.13], [-2.47, 7.51, 17.09], [-4.93, 7.32, 18.45], [-3.69, 9.86, 7.59], [-1.24, 9.86, 7.58], [-2.47, 12.33, 7.37], [-4.93, 12.33, 8.38], [-2.46, 11.1, 9.8], [-2.47, 13.56, 9.8], [-4.93, 9.86, 9.86], [-4.93, 12.33, 10.94], [-3.7, 9.86, 12.22], [-1.23, 9.86, 12.22], [-2.47, 12.33, 12.22], [-4.94, 12.32, 13.48], [-2.47, 11.12, 14.68], [-2.46, 13.54, 14.69], [-4.93, 9.86, 14.68], [-4.91, 12.31, 15.97], [-3.68, 9.88, 17.09], [-1.27, 9.92, 17.06], [-2.48, 12.33, 17.29], [-5.15, 12.13, 18.62], [-8.62, 4.93, 7.59], [-6.17, 4.93, 7.58], [-7.4, 7.4, 7.37], [0.0, 2.47, 8.38], [-7.4, 6.17, 9.8], [-7.4, 8.63, 9.8], [-9.86, 4.93, 9.86], [-0.0, 2.47, 10.94], [-8.63, 4.93, 12.22], [-6.16, 4.93, 12.22], [-7.4, 7.4, 12.22], [-0.0, 2.46, 13.44], [-7.41, 6.16, 14.65], [-7.39, 8.61, 14.67], [-4.92, 14.77, 14.67], [0.01, 2.46, 15.89], [-8.61, 4.9, 17.09], [-6.2, 4.88, 17.13], [-7.37, 7.28, 17.1], [0.12, 2.57, 18.39], [1.24, 4.93, 7.59], [-6.17, 9.86, 7.58], [2.47, 7.4, 7.37], [0.0, 7.4, 8.38], [2.47, 6.17, 9.8], [2.47, 8.63, 9.8], [0.0, 4.93, 9.86], [-0.0, 7.4, 10.94], [1.23, 4.93, 12.22], [-6.16, 9.86, 12.22], [2.47, 7.4, 12.22], [0.0, 7.4, 13.45], [2.45, 6.16, 14.67], [2.47, 8.62, 14.62], [0.0, 4.94, 14.68], [-0.0, 7.4, 15.94], [1.24, 4.88, 17.13], [-6.2, 9.84, 17.1], [2.47, 7.46, 17.04], [-0.01, 7.36, 18.43], [1.24, 9.86, 7.59], [3.69, 9.86, 7.58], [-2.47, 2.47, 7.37], [-4.93, 2.47, 8.38], [-2.46, 1.24, 9.8], [-2.47, 3.7, 9.8], [0.0, 9.86, 9.86], [-4.93, 2.47, 10.94], [1.23, 9.86, 12.22], [3.7, 9.86, 12.22], [-2.47, 2.47, 12.22], [-4.93, 2.46, 13.46], [-2.48, 1.24, 14.62], [-2.46, 3.7, 14.66], [0.0, 9.87, 14.68], [-4.95, 2.47, 15.96], [1.24, 9.85, 17.12], [3.63, 9.83, 17.02], [-2.43, 2.37, 17.03], [-4.6, 2.52, 18.48], [-1.74, 3.87, 33.03], [-0.5, 6.34, 31.92], [-1.74, 3.88, 30.74], [0.11, 4.5, 29.46], [-2.35, 5.73, 28.26], [0.12, 4.5, 27.13], [-0.51, 6.34, 25.83], [-1.71, 3.8, 24.66], [-0.51, 6.24, 23.5], [-2.35, 5.61, 22.2], [0.16, 4.72, 20.74], [-7.29, 8.66, 19.25], [0.73, 8.81, 33.03], [1.96, 11.27, 31.92], [0.73, 8.81, 30.74], [2.58, 9.43, 29.46], [0.12, 10.66, 28.26], [2.58, 9.43, 27.13], [1.96, 11.27, 25.83], [0.72, 8.79, 24.71], [2.07, 11.16, 23.46], [0.12, 10.56, 22.18], [2.32, 9.19, 20.57], [4.72, 9.93, 19.2], [4.43, 10.04, 33.03], [0.73, 2.64, 31.92], [4.43, 10.04, 30.74], [-8.52, 5.73, 29.46], [-1.12, 2.03, 28.26], [-8.51, 5.73, 27.13], [0.73, 2.64, 25.83], [4.45, 10.07, 24.8], [0.31, 2.35, 22.76], [-0.92, 1.9, 20.69], [-7.76, 5.94, 20.38], [-5.06, 4.83, 19.38], [-6.67, 6.34, 33.03], [-5.43, 8.81, 31.92], [-6.67, 6.35, 30.74], [-4.82, 6.96, 29.46], [-7.28, 8.2, 28.26], [-4.82, 6.96, 27.13], [-5.44, 8.81, 25.83], [-6.71, 6.33, 24.64], [-5.47, 8.82, 23.5], [-7.39, 8.19, 22.25], [-4.73, 7.03, 21.36], [-2.38, 6.21, 19.25], [1.96, 5.11, 33.03], [3.2, 7.57, 31.92], [1.96, 5.11, 30.74], [-6.05, 10.66, 29.46], [1.35, 6.96, 28.26], [-6.05, 10.66, 27.13], [3.19, 7.58, 25.83], [1.96, 5.13, 24.7], [3.31, 7.79, 23.41], [1.33, 7.01, 22.32], [-6.07, 10.77, 21.48], [-4.6, 9.69, 19.36], [-4.2, 11.27, 33.03], [-2.97, 13.74, 31.92], [-4.2, 11.28, 30.74], [-2.35, 11.89, 29.46], [-4.82, 13.13, 28.26], [-2.35, 11.89, 27.13], [-2.97, 13.74, 25.83], [-4.21, 11.33, 24.68], [-3.38, 13.73, 22.93], [-4.66, 13.31, 20.9], [-2.19, 11.75, 20.58], [-0.14, 9.92, 19.31], [-0.51, 12.5, 33.03], [-4.2, 5.11, 31.92], [-0.5, 12.51, 30.74], [-3.58, 3.26, 29.46], [-6.05, 4.5, 28.26], [-3.58, 3.26, 27.13], [-4.21, 5.11, 25.83], [-0.51, 12.49, 24.69], [-4.25, 5.08, 23.51], [-6.13, 4.41, 22.22], [-3.63, 3.14, 21.42], [-2.21, 3.63, 19.11], [-2.97, 7.57, 33.03], [-1.74, 10.04, 31.92], [-2.97, 7.58, 30.74], [-1.12, 8.19, 29.46], [-3.58, 9.43, 28.26], [-1.12, 8.2, 27.13], [-1.74, 10.04, 25.83], [-2.97, 7.57, 24.68], [-1.74, 10.1, 23.49], [-3.58, 9.55, 22.15], [-1.2, 8.11, 21.33], [2.26, 6.24, 19.17]], "largest_force_eV_per_A": 0.06}, "notes_on_the_results": {"warnings": ["The joined cell has rearranged, moving an atom of Si in YSi₂ by 2.0 Å, and another search could end elsewhere."]}, "run_times": ["structure search with the learned potential PET-MAD and D3 (196 atoms): 437 s on 16 vCPUs (AMD EPYC).", "r²SCAN+rVV10 relaxation of a slab in our DFT code, 5 runs (96 to 196 atoms): 87 to 1,976 s each on 16 vCPUs (Intel Xeon).", "r²SCAN+rVV10 single point of a slab in our DFT code, 2 runs (196 atoms): 398 to 580 s each on 60 vCPUs (AMD EPYC, Intel Xeon).", "r²SCAN+rVV10 single point of a slab in our DFT code, 3 runs (96 to 100 atoms): 119 to 221 s each on 16 vCPUs (Intel Xeon)."]}